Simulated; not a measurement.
{"formula": "Sc4ZrIn2", "space_group": "P-1", "property": "Bader charges", "method": {"name": "r²SCAN, with Bader's analysis of the density", "program": "our DFT code", "known_error": "In our tests on over 100 crystals, our DFT code's and VASP's mean charges of an element differed by 0.01 e in the median, and by about 0.3 e at most, in perchlorates, where our DFT code's match a calculation with all the electrons."}, "notes": ["Sites are numbered by element in the order of the structure's list, and are given only where an element's atoms differ by 0.05 e or more.", "A Bader charge is not an oxidation state: in a salt it's usually smaller, and in an alloy it also counts how the atoms share the space.", "Our own script averages the atoms' charges, and gives any maximum of the density on a bond between two like atoms of a non-metal or metalloid to those atoms.", "Electrons between the atoms, as in an electride, count as an atom's unless the density has a maximum there."], "caution": "The crystal's structure or ground state is in some doubt; see the notes after the results.", "values": {"mean_charges_e": {"Sc": 1.04, "Zr": -0.2, "In": -1.97}, "charges_of_unlike_sites_e": {"Sc1": 1.23, "Sc2": 0.75, "Sc3": 0.96, "Sc4": 1.21, "In1": -2.11, "In2": -1.83}, "mean_basin_volumes_Å3": {"Sc": 16.1, "Zr": 26.4, "In": 36.3}}, "structure": {"cell": {"a": 6.114, "b": 7.853, "c": 7.892, "alpha": 118.36, "beta": 95.38, "gamma": 95.92}, "sites": [["Sc", "2i", 0.0311, 0.2567, 0.4254], ["Sc", "2i", 0.2129, 0.4598, 0.1865], ["Sc", "2i", 0.2982, 0.5831, 0.8603], ["Sc", "2i", 0.428, 0.1381, 0.7158], ["Zr", "2i", 0.2542, 0.0199, 0.0143], ["In", "2i", 0.0465, 0.8166, 0.2266], ["In", "2i", 0.4723, 0.7117, 0.5857]], "relaxed_in": "r²SCAN", "starting_structure": "a calculated one from the Alexandria database"}, "ground_state": {"method": "r²SCAN", "program": "our DFT code", "energy_above_hull_meV_per_atom": 101, "magnetic_order": "antiferromagnetic", "kind_of_order_is_decided_in_this_method": false}, "notes_on_the_results": {"notes": ["The remaining notes are on the crystal's structure and ground state.", "The crystal's relaxation moved far from the starting structure.", "The magnetic order is undecided, since the lowest states are too close to rank with confidence. DFT often gives a metal weak moments that the real one lacks, so this one's may not be real."]}, "run_times": {"this_property": ["Our DFT code, r²SCAN single point with Bader charges (28 atoms, 144 k-points, spin-polarised): 4.6 min on 16 vCPUs (AMD EPYC)."]}}